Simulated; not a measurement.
{"material": "amorphous SiO₂/largely crystalline HfO₂ with an oxide layer of 50% In and 50% Nb", "family": "dipole layers between amorphous silica and largely crystalline hafnia", "design": {"dopant": "Nb", "codopant": "In", "share": 50}, "added_cations_1e14_per_cm2": {"In": 3.63, "Nb": 3.63}, "method": "Learned potentials made this structure. NEP89 quenched the two films, and PET-MAD relaxed them, and then, with every mass set to 25 u, melted the middle of the stack at 5000 K, held it at 3200 K for 4.5 ps, cooled it to 1400 K in 9 ps and then to 100 K, and relaxed it. r²SCAN at 500 eV (PAW, Γ point, dipole correction) then relaxed it for up to 12 steps, towards 0.12 eV/Å. Atoms tagged 0 stayed where the potentials put them, and those tagged 2 moved as one body. The undoped stacks' and crystalline oxides' values were calculated beforehand in the DFT code, with the same PAW files. A threshold shift is the vacuum step of a blank, which is the same stack with a layer of HfO₂, less this stack's.", "check_against_measurements": "This method missed its check: for six elements, differences between mean shifts were 0.32 V off, where 0.25 was allowed and predicting no change gives 0.44. That supports a large change's direction, and not its size. The other quantities are unchecked. No measured shift was compared for In. No measured shift was compared for Nb.", "limits": "There is no silicon channel, gate metal or fixed charge, and the layer was put at the interface by hand. The potentials have no explicit long-range electrostatics. PET-MAD's energies favour large dipoles more than r²SCAN's do, so it probably exaggerates differences between layers. The slab's free faces can set its gap. The melt's height is fixed by an assumed volume for each oxide, which the added thickness mostly repeats.", "note": "This is one small glass. Its step scatters from glass to glass by 0.6 to 1.2 V, depending on the layer, so only the mean of many is a prediction. A state's shares are as the DFT code divides it among the atoms, and another division would give other shares.", "zero_of_the_shifts": "The blank only adds HfO₂ to HfO₂, which should shift nothing, yet its vacuum step lies 0.26 ± 0.05 V from that of the stack with no layer, for an unknown cause. So the zero of these shifts is unsure by about that much, and those from the blank were mostly more negative than the measured ones. This layer's mean shift is negative from the blank and positive from the stack with no layer, so the calculation doesn't show which way it moves a threshold.", "threshold_shift_of_all_cells_V": {"mean": -0.036, "standard_error": 0.068, "cells": 126, "mean_from_the_stack_with_no_layer": 0.229}, "r2SCAN": {"vacuum_step_hafnia_less_silica_eV": -1.099, "slab_gap_eV": 3.029, "highest_filled_state_shares": {"O": 0.95, "Si": 0.0, "Hf": 0.05, "Nb": 0.0, "In": 0.0}, "lowest_empty_state_shares": {"O": 0.35, "Si": 0.02, "Hf": 0.01, "Nb": 0.47, "In": 0.15}, "threshold_shift_V": 0.101, "largest_force_left_eV_per_angstrom": 0.119, "dopants": {"In": {"effective_coordination_number": 4.61, "oxygen_bond_angstrom": 2.131, "share_of_its_oxygens_on_Si": 0.29, "share_of_its_oxygens_on_Hf": 0.53}, "Nb": {"effective_coordination_number": 4.31, "oxygen_bond_angstrom": 1.903, "share_of_its_oxygens_on_Si": 0.21, "share_of_its_oxygens_on_Hf": 0.58}}, "Si_O_Si_bridges": 44, "oxygens_on_one_Si": 8, "O_O_bonds": 0}, "structure_from_the_learned_potentials": {"cell_angstrom": [10.5, 10.5, 30.0], "elements": "O O Si Si Si Si O Si O O O Si O O O O O O O O Si Si Si Si O O O O O O O Si O O O O O O Si O Si O O O Si Si Si Si O O Si Si Si O O O Si O O O O O O Si Si Si O O O O O O Hf O O O Hf O Hf O O Hf Hf O Hf O O O O Hf O Hf Hf O O O O O O O O O O O O O O O O Hf O O Hf Hf O Hf O O O O Hf Hf Hf O Hf Hf Hf Hf O O O O O O Hf O O O O Hf Hf O O Hf O O O O O Nb O O In In O O O In O O In Nb O O O Nb O Nb", "tags": "010000111110011101010010010000100010011011011011111011111011000100110000112111222221222122211122112221212111111212222112121212211211222112112121111111111111111111111111", "positions_angstrom": [[1.488, 1.186, 7.234], [3.772, 1.394, 10.286], [5.208, 3.607, 6.578], [2.001, 6.512, 8.798], [0.108, 1.765, 7.928], [2.524, 10.424, 7.008], [0.334, 3.761, 11.352], [8.428, 1.306, 11.687], [3.81, 0.353, 12.826], [2.94, 1.49, 16.342], [1.277, 3.121, 17.808], [10.142, 4.735, 8.228], [2.964, 9.984, 8.526], [9.961, 8.594, 10.293], [4.906, 9.563, 10.405], [7.449, 1.43, 12.956], [0.076, 7.246, 5.434], [8.64, 4.94, 15.292], [6.92, 10.474, 6.446], [6.242, 9.568, 12.857], [5.449, 0.636, 6.78], [6.545, 5.991, 6.719], [3.9, 4.575, 11.846], [3.738, 6.014, 6.442], [5.057, 3.62, 8.194], [6.679, 4.322, 10.404], [7.717, 6.801, 5.963], [5.443, 2.107, 6.101], [2.614, 6.814, 5.61], [1.752, 9.341, 6.076], [2.075, 7.407, 10.131], [5.653, 4.68, 9.257], [9.348, 0.839, 7.419], [1.266, 7.563, 7.802], [0.163, 6.418, 11.387], [9.539, 5.99, 7.407], [3.376, 6.123, 8.027], [2.386, 5.122, 12.208], [8.221, 4.07, 10.736], [9.103, 8.836, 6.549], [5.897, 8.801, 11.442], [0.348, 1.771, 9.552], [10.342, 3.314, 7.448], [0.818, 9.642, 17.052], [8.75, 5.331, 13.692], [9.23, 7.217, 6.363], [3.425, 1.567, 11.874], [7.137, 0.058, 13.801], [4.346, 4.972, 10.321], [9.108, 4.618, 9.495], [0.5, 2.158, 11.139], [4.172, 0.146, 9.405], [0.746, 5.116, 12.148], [8.275, 2.467, 10.606], [8.35, 4.521, 12.304], [10.399, 5.273, 13.534], [0.763, 7.877, 11.026], [7.96, 9.428, 8.643], [1.378, 8.786, 12.193], [8.126, 10.437, 10.948], [6.523, 4.466, 6.152], [3.907, 4.44, 6.015], [3.986, 0.092, 6.26], [8.415, 9.088, 10.147], [1.427, 7.761, 6.186], [8.323, 10.082, 7.217], [4.885, 5.207, 13.024], [1.846, 1.742, 11.844], [5.176, 6.732, 6.252], [1.083, 5.178, 8.838], [6.45, 5.825, 8.37], [5.37, 0.556, 8.399], [0.518, 6.648, 20.378], [0.721, 0.587, 18.871], [7.505, 4.182, 22.744], [8.615, 1.116, 18.531], [2.11, 9.3, 19.071], [5.539, 8.754, 17.164], [7.506, 7.963, 24.123], [0.51, 6.716, 22.541], [4.005, 4.187, 22.753], [5.756, 5.298, 23.027], [4.003, 7.966, 24.128], [6.075, 2.888, 16.578], [5.756, 0.054, 23.035], [0.505, 4.186, 22.753], [9.255, 1.417, 24.515], [0.878, 5.57, 16.118], [2.254, 1.422, 24.523], [4.005, 2.718, 24.147], [5.755, 1.419, 24.513], [2.364, 4.166, 19.163], [7.461, 5.172, 19.813], [2.253, 5.368, 20.897], [2.255, 9.114, 24.56], [2.255, 3.866, 24.566], [7.572, 6.553, 13.636], [8.6, 9.74, 13.833], [9.252, 3.862, 24.565], [0.508, 9.44, 22.743], [3.998, 1.468, 22.56], [5.705, 5.542, 20.911], [2.254, 6.671, 24.506], [0.661, 0.598, 14.817], [7.504, 1.464, 22.558], [4.005, 2.778, 18.916], [9.338, 0.338, 20.912], [6.488, 6.336, 18.403], [3.76, 0.067, 18.756], [4.664, 1.804, 17.289], [2.082, 2.639, 20.55], [3.993, 6.716, 22.542], [9.395, 9.697, 18.306], [0.507, 7.964, 24.128], [5.757, 9.11, 24.555], [2.255, 0.06, 23.041], [7.505, 9.437, 22.737], [0.154, 8.349, 19.284], [9.208, 5.739, 20.799], [4.004, 9.441, 22.743], [10.229, 4.288, 17.054], [0.505, 2.717, 24.148], [3.81, 1.334, 20.411], [9.256, 6.667, 24.495], [1.048, 1.276, 16.757], [9.255, 5.298, 23.027], [2.255, 5.304, 23.032], [4.036, 6.627, 20.473], [0.65, 8.123, 14.872], [5.758, 3.864, 24.566], [6.597, 0.462, 15.238], [2.276, 0.085, 20.892], [5.753, 6.67, 24.494], [0.507, 1.469, 22.56], [7.505, 2.715, 24.143], [0.779, 5.507, 18.744], [7.639, 9.139, 19.154], [9.254, 9.107, 24.553], [5.813, 6.255, 15.692], [7.557, 1.45, 20.22], [9.257, 0.054, 23.036], [8.958, 10.303, 16.411], [7.504, 6.71, 22.539], [0.832, 7.401, 16.727], [7.0, 3.26, 19.953], [9.305, 7.731, 17.011], [5.729, 0.509, 20.806], [7.229, 8.138, 10.767], [4.823, 8.328, 19.888], [5.841, 9.471, 18.785], [6.162, 0.828, 18.304], [4.943, 7.644, 12.068], [7.732, 6.276, 16.716], [7.771, 1.687, 16.573], [2.295, 7.841, 20.43], [8.625, 4.849, 18.077], [9.809, 2.452, 16.331], [4.576, 6.886, 17.264], [9.723, 2.926, 20.289], [4.063, 3.014, 12.221], [3.229, 8.913, 13.019], [10.083, 9.662, 14.99], [2.661, 7.872, 17.612], [9.977, 1.348, 12.09], [4.142, 7.764, 14.474], [0.353, 1.619, 20.528], [3.746, 5.578, 18.707], [5.597, 6.697, 13.81]]}, "structure_after_r2SCAN": {"cell_angstrom": [10.5, 10.5, 30.0], "elements": "O O Si Si Si Si O Si O O O Si O O O O O O O O Si Si Si Si O O O O O O O Si O O O O O O Si O Si O O O Si Si Si Si O O Si Si Si O O O Si O O O O O O Si Si Si O O O O O O Hf O O O Hf O Hf O O Hf Hf O Hf O O O O Hf O Hf Hf O O O O O O O O O O O O O O O O Hf O O Hf Hf O Hf O O O O Hf Hf Hf O Hf Hf Hf Hf O O O O O O Hf O O O O Hf Hf O O Hf O O O O O Nb O O In In O O O In O O In Nb O O O Nb O Nb", "tags": "010000111110011101010010010000100010011011011011111011111011000100110000112111222221222122211122112221212111111212222112121212211211222112112121111111111111111111111111", "positions_angstrom": [[1.488, 1.186, 7.234], [3.807, 1.388, 10.305], [5.208, 3.607, 6.578], [2.001, 6.512, 8.798], [0.108, 1.765, 7.928], [2.524, 10.424, 7.008], [0.755, 3.686, 11.252], [8.37, 1.254, 11.621], [3.867, 0.229, 12.78], [3.124, 0.931, 16.139], [1.435, 2.598, 17.515], [10.142, 4.735, 8.228], [2.964, 9.984, 8.526], [9.992, 8.418, 10.194], [4.912, 9.516, 10.361], [7.352, 1.168, 12.868], [0.076, 7.246, 5.434], [8.673, 4.502, 15.11], [6.92, 10.474, 6.446], [6.259, 9.24, 12.788], [5.449, 0.636, 6.78], [6.545, 5.991, 6.719], [3.886, 4.511, 11.834], [3.738, 6.014, 6.442], [5.057, 3.62, 8.194], [6.69, 4.42, 10.42], [7.717, 6.801, 5.963], [5.443, 2.107, 6.101], [2.614, 6.814, 5.61], [1.752, 9.341, 6.076], [2.108, 7.382, 10.14], [5.653, 4.68, 9.257], [9.348, 0.839, 7.419], [1.266, 7.563, 7.802], [0.2, 6.313, 11.371], [9.539, 5.99, 7.407], [3.376, 6.123, 8.027], [2.493, 5.265, 12.272], [8.168, 3.896, 10.651], [9.103, 8.836, 6.549], [5.871, 8.614, 11.304], [0.277, 1.727, 9.548], [10.342, 3.314, 7.448], [0.914, 9.111, 16.73], [8.822, 5.031, 13.571], [9.23, 7.217, 6.363], [3.344, 1.436, 11.871], [7.19, -0.248, 13.679], [4.319, 4.859, 10.298], [9.145, 4.469, 9.5], [0.544, 2.095, 11.122], [4.172, 0.146, 9.405], [0.878, 5.049, 12.116], [7.984, 2.295, 10.456], [8.456, 4.182, 12.216], [10.459, 5.038, 13.441], [0.768, 7.782, 11.019], [7.96, 9.428, 8.643], [1.34, 8.679, 12.226], [8.423, 10.306, 10.98], [6.523, 4.466, 6.152], [3.907, 4.44, 6.015], [3.986, 0.092, 6.26], [8.474, 8.993, 10.099], [1.427, 7.761, 6.186], [8.323, 10.082, 7.217], [5.038, 5.024, 12.9], [1.751, 1.285, 11.756], [5.176, 6.732, 6.252], [1.083, 5.178, 8.838], [6.45, 5.825, 8.37], [5.37, 0.556, 8.399], [0.626, 6.076, 20.118], [0.879, 0.026, 18.587], [7.605, 3.574, 22.482], [8.777, 0.62, 18.272], [2.228, 8.729, 18.84], [5.653, 8.259, 16.987], [7.606, 7.355, 23.86], [0.61, 6.108, 22.279], [4.105, 3.58, 22.491], [5.856, 4.69, 22.765], [4.104, 7.358, 23.866], [6.273, 2.473, 16.446], [5.856, -0.554, 22.773], [0.606, 3.579, 22.491], [9.355, 0.809, 24.253], [0.961, 5.067, 15.894], [2.354, 0.814, 24.26], [4.105, 2.11, 23.884], [5.856, 0.811, 24.251], [2.496, 3.572, 18.907], [7.57, 4.573, 19.589], [2.353, 4.779, 20.636], [2.356, 8.506, 24.297], [2.355, 3.258, 24.304], [7.716, 6.302, 13.503], [8.669, 9.498, 13.622], [9.352, 3.254, 24.302], [0.608, 8.833, 22.481], [4.098, 0.861, 22.298], [5.791, 4.896, 20.654], [2.354, 6.064, 24.244], [0.874, 0.106, 14.552], [7.604, 0.856, 22.296], [4.13, 2.182, 18.638], [9.451, -0.196, 20.635], [6.566, 5.794, 18.206], [3.909, -0.557, 18.545], [4.907, 1.262, 17.002], [2.248, 2.052, 20.303], [4.093, 6.109, 22.28], [9.508, 9.171, 18.05], [0.607, 7.356, 23.865], [5.858, 8.502, 24.292], [2.356, -0.548, 22.778], [7.606, 8.829, 22.474], [0.287, 7.801, 19.014], [9.318, 5.161, 20.54], [4.104, 8.833, 22.481], [10.357, 3.778, 16.855], [0.605, 2.109, 23.885], [3.926, 0.755, 20.144], [9.357, 6.059, 24.233], [1.231, 0.758, 16.494], [9.355, 4.69, 22.765], [2.355, 4.696, 22.769], [4.15, 6.017, 20.227], [0.589, 7.574, 14.64], [5.858, 3.256, 24.303], [6.662, 0.071, 15.149], [2.375, -0.487, 20.632], [5.854, 6.062, 24.231], [0.607, 0.861, 22.298], [7.605, 2.107, 23.881], [0.889, 4.944, 18.497], [7.758, 8.731, 18.998], [9.354, 8.499, 24.29], [5.895, 5.914, 15.459], [7.633, 0.788, 19.949], [9.357, -0.554, 22.774], [9.094, 9.798, 16.155], [7.604, 6.102, 22.277], [0.878, 6.896, 16.506], [7.208, 2.643, 19.764], [9.37, 7.209, 16.886], [5.811, -0.137, 20.58], [7.252, 8.055, 10.649], [4.977, 7.709, 19.702], [5.924, 8.932, 18.627], [6.289, 0.322, 18.167], [4.919, 7.43, 11.856], [7.806, 5.773, 16.548], [7.982, 1.263, 16.377], [2.417, 7.252, 20.16], [8.709, 4.288, 17.856], [9.973, 1.967, 16.051], [4.665, 6.387, 17.071], [10.041, 2.449, 19.946], [3.756, 2.954, 12.26], [3.28, 8.772, 12.934], [10.211, 9.227, 14.706], [2.754, 7.337, 17.35], [9.839, 1.665, 12.106], [4.274, 7.593, 14.316], [0.501, 1.046, 20.261], [3.846, 5.005, 18.442], [5.725, 6.548, 13.649]]}, "run_times": ["melt and quench of 2 cells with the learned potential PET-MAD, 64 runs (168 atoms): 4,223 to 6,777 s each on 4 vCPUs (AMD EPYC).", "r²SCAN relaxation, 127 runs (168 atoms): 143 to 1,041 s each on 16 vCPUs (AMD EPYC, Intel Xeon).", "HSE06 single point, 4 runs (168 atoms): 606 to 761 s each on 16 vCPUs (AMD EPYC, Intel Xeon)."]}